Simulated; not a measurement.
{"property": "XPS core-level shifts at a defect", "host": "wurtzite AlN", "formula": "AlN", "space_group": "P6_3mc", "defect": "Zn on a site of Al next to a vacancy of N", "symbol": "Zn_Al–v_N(-2)", "charge": -2, "series": ["Core-level shifts of Zn in wurtzite AlN", "Core-level shifts of the host's atoms around a guest on a site of Al next to a vacancy of N in wurtzite AlN"], "method": "Every value is calculated by DFT, and not measured, in the plane-wave PAW program VASP 6.6.1. The cell has 160 sites, on a lattice from r²SCAN in our DFT code, with one mean-value k-point, a cutoff of 410 eV, a finer grid for the density than usual and the PAW files Al_GW, N and Zn. The start is the lowest state of this charge in an earlier search of many sites, shapes and spins, in r²SCAN and HSE06. Its relaxation is in the meta-GGA r²SCAN, as a closed shell. That state's bonds, charges and core levels are used to choose at most three atoms, within 5.5 Å of the defect. On that structure, r²SCAN, the screened hybrid HSE06 and the GGA PBEsol give each one's binding energy as the difference of two total energies (ΔSCF), without and with a whole core hole. Its electron leaves the cell, the valence electrons relax, and the atoms and the other core electrons are held. The hole has no spin, and there is no spin–orbit coupling. Such an energy holds a constant of the PAW file, so only its shift is given, from a reference in the same supercell. Our own code aligns each cell with the perfect one by its far atoms' core levels, and takes out the potential of a charged defect's images, as Kumagai and Oba's point charges (Phys. Rev. B 89, 195205) in the crystal's calculated static permittivity. Bader charges are from critic2, with the smooth valence density summed in the whole density's basins, so they can differ from all-electron ones. The warm-ups start from neutral atoms' density, which in a charged cell draws a harmless warning from VASP's mixer (BRMIX).", "definitions": "A positive shift is to a higher binding energy. It's that between two peaks of one sample, with one Fermi level, in the limit of few defects. A defect that moves the Fermi level also moves all the peaks together, which isn't counted. A charged defect's own potential is counted, with no screening by free carriers or by a nearby defect of the other sign. The initial-state part is from the Kohn–Sham core level in the ground state, and the screening part is the rest, which is negative where the electrons screen the hole better than at the reference. The final state is the one that an SCF with a closed shell reached, and there are no satellites, widths or intensities. Few atoms lie beside a dilute defect, so a shift doesn't show that its peak could be seen. A small v is a vacancy.", "lab_check": "This method missed its lab check, whose mark was a mean miss of 25%. On 36 shifts of a host's atom with one or two known bonds changed, r²SCAN's mean miss was 0.63 eV, or 56% of the measured shifts' mean size (59% in HSE06 and 52% in PBEsol). Of the 34 that were measured at 0.3 eV or more, it gave 33 the right sign and 1 almost no shift, but it gave the smaller shift of Si–H in silicon the wrong sign. All are lines of O, C, Si, Ge or As, so no metal's line was checked, and none was measured at a lone defect in a bulk crystal. They are of the same bond at a surface, at an interface or in a film, where its strain, screening and charge differ. Our shift was too large in 13 of the 14 where our defect was charged (mostly O–H), and too small in 15 of the 22 where it was neutral. On 6 shifts between two forms of a guest, mostly in heavily doped or implanted samples, r²SCAN's mean miss was 2.55 eV (89%), with every sign right. Most of that miss is from two shifts in SiO₂ between forms of opposite charge, which it made about 2.5 times too large.", "known_error": "In our tests in r²SCAN, a cell about twice as large moved 35 shifts at 16 charged defects by a mean 0.02 eV (1.5% of their mean size) and at most 0.08, and 12 shifts at 6 neutral ones by a mean 0.04 eV (6%) and at most 0.15, at a deep defect in silicon. A cutoff of 600 eV with harder PAW files for the light elements moved 20 shifts by a mean 0.01 eV (0.7%). Like atoms' core levels in the perfect cells differ by up to 0.04 eV, and mostly by under 0.01, so a shift of under 0.1 eV means little. Searching 61 defects again, with three times the random moves, found a lower state at 7 of their 183 stable charges (4%).", "notes": ["In r²SCAN 0.63 electrons lie in Bader basins with no nucleus, in the vacancy or in bonds, and no atom's charge counts them.", "In our tests on a few gas molecules, the frozen core of this PAW file for Al put two Al 2p shifts a mean 0.15 eV (12%) off all-electron ΔSCF's in PySCF."], "lines": [{"line": "Zn 2p", "atom": "Zn1", "which": "the defect's own Zn", "neighbours_in_r²SCAN": "3 N at 2.07 to 2.20 Å and 1 Al at 2.62 Å", "Bader_charge_in_r²SCAN_e": 0.44, "against": "the line of Zn_Al(-1) in the same crystal", "shift_eV": {"r²SCAN": -0.51, "HSE06": -0.52, "PBEsol": -0.51}, "agreement_between_methods": "The three methods agree on the sign. They span 0.01 eV, or 2% of their mean size.", "parts_in_r²SCAN_eV": {"initial_state": 0.04, "screening": -0.55}, "alignment_and_images_included_in_r²SCAN_eV": -0.43, "reference_sites_in_r²SCAN": [{"neighbours": "4 N at 2.02 to 2.03 Å", "Bader_charge_e": 1.08}]}, {"line": "N 1s", "atom": "N6", "which": "the N whose bonds the defect changes most, or one of several such, which is on or near a site of its own, 2.1 Å from the nearest part of the defect", "neighbours_in_r²SCAN": "3 Al at 1.83 to 1.86 Å and 1 Zn at 2.08 Å", "Bader_charge_in_r²SCAN_e": -2.27, "against": "the line of N in the perfect crystal", "shift_eV": {"r²SCAN": -1.78, "HSE06": -1.78, "PBEsol": -1.69}, "agreement_between_methods": "The three methods agree on the sign. They span 0.09 eV, or 5% of their mean size.", "parts_in_r²SCAN_eV": {"initial_state": -1.46, "screening": -0.32}, "alignment_and_images_included_in_r²SCAN_eV": -0.85, "reference_sites_in_r²SCAN": [{"neighbours": "4 Al at 1.89 to 1.90 Å", "Bader_charge_e": -2.41}]}, {"line": "Al 2p", "atom": "Al4", "which": "the Al whose bonds the defect changes most, or one of several such, which is on or near a site of its own, 1.9 Å from the nearest part of the defect", "neighbours_in_r²SCAN": "3 N at 1.90 to 1.94 Å and 1 Zn at 2.62 Å", "Bader_charge_in_r²SCAN_e": 1.77, "against": "the line of Al in the perfect crystal", "shift_eV": {"r²SCAN": -1.79, "HSE06": -1.8, "PBEsol": -1.62}, "agreement_between_methods": "The three methods agree on the sign. They span 0.18 eV, or 10% of their mean size.", "parts_in_r²SCAN_eV": {"initial_state": -1.09, "screening": -0.7}, "alignment_and_images_included_in_r²SCAN_eV": -0.86, "reference_sites_in_r²SCAN": [{"neighbours": "4 N at 1.89 to 1.90 Å", "Bader_charge_e": 2.41}]}], "structure_in_r²SCAN": {"shape": "One Zn lies 0.34 Å from a 4-fold site of Al, with 3 N at 2.07 to 2.20 Å and 1 Al at 2.62 Å. A 4-fold site of N is empty, 1.60 Å from the Zn.", "largest_force_eV_per_Å": 0.02, "triplet_above_the_closed_shell_at_this_structure_and_k_point_eV": 0.67, "nearest_and_most_shifted_atoms": {"columns": "atom, x, y and z (Å from the defect's middle), Bader charge (e), and initial-state shift (eV; Al 2p, N 1s and Zn 2p) from its own site in the perfect crystal, or for one of the defect's own atoms from its reference", "rows": ["Zn1 0.676 0.392 0.169 +0.44 +0.04", "Al2 -2.166 0.293 0.521 +2.02 -0.99", "Al3 -0.833 -2.043 0.526 +1.93 -1.01", "Al4 -0.536 -0.306 -2.047 +1.77 -1.09", "N5 2.534 -0.443 -0.213 -2.27 -1.44", "N6 0.890 2.427 -0.211 -2.27 -1.46", "N7 0.829 0.477 2.364 -2.27 -1.23", "Al8 0.893 2.308 -2.063 +2.41 -1.03", "Al9 2.446 -0.382 -2.066 +2.41 -1.03", "N10 0.982 0.566 -2.791 -2.44 -1.22", "N11 -2.207 2.206 -0.126 -2.41 -0.79", "N12 0.803 -3.021 -0.129 -2.41 -0.76", "N13 -0.677 -2.145 -2.661 -2.42 -0.74", "N14 -2.194 0.486 -2.663 -2.43 -0.76", "Al15 -0.713 -0.416 2.880 +2.41 -1.09", "Al16 -0.668 3.165 0.422 +2.41 -1.04", "N17 -2.285 0.540 2.430 -2.44 -1.14", "N18 -0.672 -2.258 2.435 -2.44 -1.14"]}, "references": {"Zn_Al(-1)": "One Zn lies on a 4-fold site of Al, with 4 N at 2.02 to 2.03 Å."}, "primitive_cell_Å": ["3.1071 0.0000 0.0000", "-1.5536 2.6908 0.0000", "0.0000 0.0000 4.9789"], "supercell_matrix": [[-4, 0, 0], [1, -2, 2], [2, 5, 0]], "nearest_image_Å": 12.4}, "run_times": ["r²SCAN relaxation in VASP, with core levels and a triplet's single point, 2 runs (159 to 160 atoms): 300 to 676 s each on 16 vCPUs (AMD EPYC, Intel Xeon).", "r²SCAN relaxation of the perfect cell in VASP, with core levels (160 atoms): 212 s on 16 vCPUs (AMD EPYC).", "r²SCAN single point in VASP, and its Bader charges in critic2, 3 runs (159 to 160 atoms): 268 to 374 s each on 16 vCPUs (AMD EPYC, Intel Xeon).", "r²SCAN single points without a core hole and with each, in VASP, from a semilocal warm-up, 4 runs (159 to 160 atoms): 349 to 607 s each on 16 vCPUs (AMD EPYC, Intel Xeon).", "HSE06 single point without a core hole, in VASP, from a semilocal warm-up, 3 runs (159 to 160 atoms): 517 to 705 s each on 16 vCPUs (AMD EPYC).", "HSE06 single point with a core hole, in VASP, from a semilocal warm-up, 6 runs (159 to 160 atoms): 332 to 657 s each on 16 vCPUs (AMD EPYC, Intel Xeon).", "PBEsol single points without a core hole and with each, in VASP, from a semilocal warm-up, 4 runs (159 to 160 atoms): 110 to 302 s each on 16 vCPUs (AMD EPYC, Intel Xeon).", "PBEsol single point without a core hole, in VASP, from a semilocal warm-up (160 atoms): 184 s on 16 vCPUs (AMD EPYC)."]}